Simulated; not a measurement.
{"formula": "Rb3Dy3HfSe8", "space_group": "R-3m", "property": "relaxed structure and formation energy", "method": {"name": "r²SCAN+rVV10", "program": "our DFT code"}, "notes": ["A learned potential took the relaxation's first steps, and DFT finished it. No distortion of lower symmetry was looked for, except any that an order of spins or orbitals brings, so the crystal may be unstable against one.", "The values with spin–orbit coupling rest on a further run, with no atom moved. All the others leave it out.", "The hull is built from a list of measured and predicted phases of these elements, in the same method. Most of those were relaxed by a learned potential and then loosely by DFT, which in a few left the potential's cell as it was.", "A label such as Se1 counts that element's sites, in the structure's order.", "The formation energy is relative to bcc Rb, hcp Dy (taken without spin, though weak 5d moments would lower that metal by about 20 meV per atom in r²SCAN with 4f frozen), hcp Hf and trigonal Se.", "Our list of phases has no other structure of this formula, so none was compared.", "Dy is calculated as trivalent, with its 4f electrons held in the core, so their moment and levels are left out. Its PAW file is pslibrary's, regenerated with an added f projector that was set by agreement with VASP.", "Holding 4f in the core leaves false steps in formation energy from one lanthanide to the next. The energy above the hull mostly cancels these steps. A frozen 4f shell overstates the lanthanides' contraction. In our r²SCAN tests against measured cells, insulators' volumes were typically 2% too large with Pr or Nd and 1 to 2% too small with Dy to Tm, against 0.5% too large with Y, La or Lu.", "The gap in r²SCAN+rVV10 is typically 20 to 30% too narrow, by our tests.", "With spin–orbit coupling a gap in r²SCAN+rVV10 is usually too narrow, so it needn't be nearer the real one than the gap without.", "Its values with spin–orbit coupling are our DFT code's without it, plus the changes that VASP finds in r²SCAN, since our DFT code can't add it with our PAW files that hold 4f electrons in the core."], "values": {"formation_energy_eV_per_atom": -1.936, "energy_above_hull_meV_per_atom": 6, "band_gap_eV": 1.83, "gap_is_direct": true, "least_direct_gap_eV": 1.83, "density_g_per_cm3": 5.56, "volume_Å3_per_atom": 30.95, "magnetic_order_without_4f_moments": "none", "formation_energy_with_spin_orbit_eV_per_atom": -1.929, "band_gap_with_spin_orbit_eV": 1.65, "least_direct_gap_with_spin_orbit_eV": 1.65, "dimensions_of_bonding": 3, "is_polar": false, "nearest_neighbours_Å": {"Hf–Se": 2.71, "Dy–Se": 2.84, "Rb–Se": 3.39}, "neighbours": {"Rb": "6 Se at 3.39 Å", "Dy": "6 Se (2 at 2.84 and 4 at 2.86 Å) [DySe₆ octahedron, angles 83 to 97°]", "Hf": "6 Se at 2.71 Å [HfSe₆ octahedron]", "Se1": "3 Dy at 2.84 Å and 3 Rb at 3.39 Å", "Se2": "1 Hf at 2.71 Å, 2 Dy at 2.86 Å and 2 Rb at 3.39 Å"}, "lowest_mixture_of_other_formulas": [{"formula": "RbDySe2", "space_group": "R-3m", "share_of_atoms": 0.8, "formation_energy_eV_per_atom": -2.041, "structure_is_by_analogy": true}, {"formula": "HfSe2", "space_group": "P-3m1", "share_of_atoms": 0.2, "formation_energy_eV_per_atom": -1.545, "structure_is_from": "the Materials Project"}], "energy_above_that_mixture_meV_per_atom": 6}, "structure": {"cell": {"a": 8.162, "c": 24.14}, "sites": [["Rb", "9d", 0.5, 0, 0.5], ["Dy", "9e", 0.5, 0, 0], ["Hf", "3a", 0, 0, 0], ["Se", "6c", 0, 0, 0.2677], ["Se", "18h", 0.1585, 0.8415, 0.0633]], "relaxed_in": "r²SCAN+rVV10", "before_relaxation": {"source": "a calculated one from the Alexandria database", "space_group": "R-3m", "cell": {"a": 8.255, "c": 24.498}, "sites": [["Rb", "9d", 0.5, 0, 0.5], ["Dy", "9e", 0.5, 0, 0], ["Hf", "3a", 0, 0, 0], ["Se", "6c", 0, 0, 0.2682], ["Se", "18h", 0.158, 0.842, 0.0626]]}}, "notes_on_the_results": {"notes": ["Through its 6 Se, Dy shares edges with 4 Dy and 2 Hf. Through its 6 Se, Hf shares edges with 6 Dy. That count leaves out Rb.", "No moments survive from a start with parallel spins.", "The band gap is direct, at Γ.", "In VASP's r²SCAN, the gap with spin–orbit coupling is 1.69 eV, against 1.86 eV without it. Its band edges weren't searched for again with spin–orbit coupling, so its gap with that may be too wide."], "on_the_method": {"known_error": "On compounds with a large volume per atom in our tests, it missed measured formation enthalpies by 0.06 eV per atom and volumes by 1.7% on average. Its competing phases and elements may have used any of our builds. Put on one zero, their energies agreed within 0.13 meV per atom in nine of ten, but about one magnetic run in fifty ended in another state."}}, "run_times": {"relaxation_and_ground_state": ["The learned potential PET-OMat, first guess at the structure, which DFT may not use (15 atoms): 10 s on 4 vCPUs (Intel Xeon).", "Our DFT code, r²SCAN+rVV10 single point, 2 runs (15 atoms): 34 s (108 k-points) and 35 s (25 k-points, spin-polarised) on 4 vCPUs (Intel Xeon).", "Our DFT code, r²SCAN+rVV10 relaxation (15 atoms, 25 k-points, 5 steps): 7 s on 16 vCPUs (Intel Xeon).", "Our DFT code, r²SCAN+rVV10 single point with band energies (15 atoms, 25 k-points, bands at 35 k-points): 16 s on 16 vCPUs (Intel Xeon).", "Our DFT code, r²SCAN+rVV10 single point with band energies (15 atoms, 25 k-points, bands at 3 k-points): 13 s on 4 vCPUs (Intel Xeon)."]}}